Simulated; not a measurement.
{"material": "amorphous In₅₆Hf₁₈Al₁₅Sn₁₁ oxide", "family": "amorphous oxide semiconductors", "design": {"base": "In", "second": "Hf", "second_percent": 18, "third": "Al", "third_percent": 15, "fourth": "Sn", "fourth_percent": 11}, "nominal_atomic_percent": {"Al": 5.67, "Hf": 6.81, "In": 21.17, "O": 62.19, "Sn": 4.16}, "method": "One cell of this glass, which learned potentials quenched from the melt and DFT then relaxed. One cell's values scatter about the glass's. Springs kept the hot anions from pairing. So fast a quench leaves more disorder than a real glass has, and the composition may really crystallise or unmix. VASP then calculated the cells in r²SCAN+rVV10 at one k-point, without spin. A cell counts as relaxed if no force is over 0.15 eV/Å. A learned potential proposes how the ions follow a strain or a field, and directions in which it slides are pinned. That can leave one cell's modulus a fifth too high. The moduli are Voigt's averages, an upper bound. Neighbours are counted within 1.32 times the cation's usual distance to its three nearest anions, and their means are over the cations. The mean bond length averages each kind of bond's median. The formation energy is from the elements' crystals and molecules, whose runs had their own cutoff and k-meshes, with no correction. The electrons' responses are plain r²SCAN's. The spectrum is of independent electrons on a finer mesh, with the empty bands raised by HSE06's shift. Tauc's line is fitted where α is 30,000 to 200,000 per cm, and no gap is given where it ends well below the cells' lowest transitions. The index is at 633 nm, from ε∞ in a finite field, with that spectrum's dispersion.", "check_against_measurements": {"summary": "Against measurements on dense films and bulk glasses of oxides and oxynitrides, this method's mean error, and its root-mean-square error in a change, were: density 1% low and 5% (45 cases); Young's modulus 18% low and 21% (29 cases); index 1% high and 3% (34 cases); dielectric constant κ 3% low and 37% (76 cases); Tauc gap 13% low and 23% (31 cases, and 1 with no value). Over amorphous materials of all sorts, they were 1% high and 2% for 50 bond lengths, and 1% high and 13% for 53 coordination numbers. No formation energy or thermal conductivity was compared.", "properties": {"density": {"bar": "met", "least_change_taken_as_resolved": "12%"}, "Young's modulus": {"bar": "missed, with an error in a change of 21% (23% among films), against a bar of 11% and 64% for predicting no change", "least_change_taken_as_resolved": "26%"}, "refractive index": {"bar": "missed, with an error in a change of 4.1% among films, against a bar of 3.5% and 19% for predicting no change", "least_change_taken_as_resolved": "7%"}, "dielectric constant κ": {"bar": "missed, with an error in a change of 37% (45% among films), against a bar of 15% and 90% for predicting no change", "least_change_taken_as_resolved": "57%"}, "mean bond length": {"bar": "missed, with an error in a change of 2.7% among films, against a bar of 2% and 22% for predicting no change", "least_change_taken_as_resolved": "4%"}, "mean coordination number": {"bar": "missed, with an error in a change of 13% (15% among films), against a bar of 10% and 69% for predicting no change", "least_change_taken_as_resolved": "17%"}}}, "atoms_in_the_cell": {"Al": 5, "Hf": 7, "In": 21, "O": 61, "Sn": 4}, "density_g_per_cm3": 7.035, "youngs_modulus_gpa": 129.091, "mean_coordination": 5.703, "mean_bond_length_angstrom": 2.098, "formation_energy_ev_per_atom": -2.388, "static_dielectric_constant": 15.03, "refractive_index": 2.034, "bulk_modulus_gpa": 127.008, "shear_modulus_gpa": 48.509, "electronic_dielectric_constant": 3.98, "hse06_gap_between_levels_at_gamma_ev": 2.866, "failures": [], "structure_from_the_learned_potential": {"cubic_cell_side_angstrom": 10.754, "positions_angstrom": {"Al": [[7.647, 7.078, 4.62], [3.016, 2.627, 6.103], [9.762, 4.366, 0.544], [3.088, 4.52, 0.115], [10.242, 0.207, 8.071]], "Hf": [[6.369, 1.147, 3.346], [5.102, 9.446, 9.539], [7.598, 8.776, 7.288], [7.641, 9.078, 2.138], [6.489, 3.868, 0.475], [10.072, 9.422, 5.362], [0.688, 3.04, 8.618]], "In": [[10.696, 6.981, 2.475], [2.506, 10.099, 7.46], [2.421, 5.537, 7.505], [4.018, 10.284, 1.706], [10.535, 9.142, 0.048], [9.643, 0.829, 2.816], [2.066, 0.758, 3.959], [7.652, 4.293, 3.449], [4.999, 6.791, 1.883], [8.259, 3.525, 8.316], [5.846, 4.278, 6.219], [9.354, 2.154, 5.626], [7.576, 0.458, 10.352], [7.811, 7.173, 10.326], [2.378, 7.703, 4.424], [5.22, 6.056, 8.713], [10.288, 5.67, 5.432], [2.497, 7.538, 10.562], [1.019, 1.546, 0.433], [3.935, 1.715, 9.926], [5.863, 1.118, 7.041]], "O": [[10.415, 3.715, 4.61], [1.212, 8.194, 1.347], [8.294, 4.098, 1.501], [0.207, 4.946, 1.678], [3.31, 5.774, 9.408], [5.406, 0.371, 10.738], [5.993, 2.43, 1.799], [3.032, 9.714, 3.511], [6.506, 8.229, 5.615], [2.573, 0.955, 5.947], [2.764, 0.481, 0.417], [6.197, 5.958, 0.03], [1.021, 0.951, 8.909], [8.906, 7.748, 5.834], [1.312, 5.855, 3.991], [0.856, 2.02, 2.628], [7.179, 5.415, 5.11], [5.794, 0.194, 5.195], [7.365, 2.534, 9.926], [5.81, 9.886, 2.902], [4.64, 3.644, 10.474], [10.273, 2.936, 10.41], [1.86, 3.533, 7.04], [8.229, 2.089, 3.823], [9.693, 4.734, 7.357], [9.886, 1.98, 7.634], [9.123, 5.48, 10.066], [4.561, 2.756, 6.906], [3.194, 6.026, 1.11], [8.811, 10.343, 6.772], [4.139, 1.285, 3.082], [7.429, 2.536, 6.623], [8.778, 9.672, 3.698], [7.009, 9.066, 0.137], [4.398, 8.494, 0.613], [6.685, 10.392, 8.339], [2.85, 3.328, 4.438], [5.645, 4.834, 2.361], [0.927, 5.014, 9.131], [9.139, 7.924, 1.177], [0.47, 8.35, 4.164], [2.247, 3.048, 10.034], [6.909, 7.43, 2.967], [0.487, 9.837, 7.04], [0.623, 7.794, 9.482], [6.104, 7.922, 8.577], [6.678, 4.802, 8.119], [4.21, 0.369, 8.321], [9.123, 6.19, 3.736], [10.598, 0.055, 1.222], [10.635, 0.612, 4.707], [8.756, 7.641, 8.504], [0.797, 6.648, 6.802], [4.312, 7.403, 3.78], [4.324, 5.695, 6.773], [9.357, 10.412, 9.515], [3.4, 8.778, 6.007], [5.849, 3.043, 4.341], [7.765, 0.44, 1.774], [2.782, 3.672, 1.8], [3.281, 8.778, 8.982]], "Sn": [[4.918, 9.141, 4.705], [10.336, 6.361, 8.534], [4.37, 3.317, 2.958], [1.215, 3.975, 3.194]]}}, "structure_relaxed_by_dft": {"cubic_cell_side_angstrom": 10.738, "positions_angstrom": {"Al": [[7.634, 7.068, 4.613], [3.017, 2.636, 6.093], [9.745, 4.358, 0.541], [3.071, 4.515, 0.098], [10.219, 0.199, 8.048]], "Hf": [[6.353, 1.148, 3.346], [5.104, 9.432, 9.537], [7.584, 8.755, 7.281], [7.626, 9.064, 2.133], [6.472, 3.872, 0.478], [10.057, 9.402, 5.349], [0.683, 3.037, 8.589]], "In": [[10.683, 6.974, 2.467], [2.499, 10.096, 7.462], [2.422, 5.538, 7.487], [3.998, 10.262, 1.709], [10.526, 9.134, 0.042], [9.629, 0.838, 2.809], [2.058, 0.745, 3.964], [7.656, 4.293, 3.452], [4.982, 6.775, 1.885], [8.248, 3.514, 8.307], [5.841, 4.266, 6.207], [9.335, 2.15, 5.617], [7.572, 0.462, 10.342], [7.8, 7.164, 10.313], [2.375, 7.68, 4.445], [5.216, 6.039, 8.701], [10.268, 5.66, 5.425], [2.492, 7.524, 10.543], [1.022, 1.554, 0.433], [3.94, 1.715, 9.909], [5.853, 1.115, 7.035]], "O": [[10.401, 3.706, 4.601], [1.213, 8.189, 1.343], [8.283, 4.079, 1.499], [0.206, 4.938, 1.674], [3.308, 5.765, 9.389], [5.405, 0.377, 10.726], [5.968, 2.423, 1.79], [3.012, 9.685, 3.51], [6.504, 8.223, 5.6], [2.567, 0.965, 5.946], [2.759, 0.487, 0.418], [6.188, 5.947, 0.037], [1.021, 0.946, 8.882], [8.897, 7.725, 5.829], [1.314, 5.841, 3.991], [0.849, 2.02, 2.624], [7.177, 5.41, 5.116], [5.781, 0.197, 5.186], [7.349, 2.534, 9.915], [5.798, 9.868, 2.896], [4.634, 3.65, 10.44], [10.251, 2.932, 10.383], [1.848, 3.54, 7.016], [8.208, 2.09, 3.815], [9.712, 4.699, 7.362], [9.868, 1.971, 7.623], [9.11, 5.477, 10.058], [4.551, 2.76, 6.919], [3.179, 6.008, 1.108], [8.795, 10.329, 6.756], [4.119, 1.28, 3.091], [7.414, 2.534, 6.611], [8.759, 9.661, 3.693], [6.992, 9.055, 0.131], [4.395, 8.474, 0.617], [6.683, 10.368, 8.327], [2.855, 3.345, 4.433], [5.641, 4.822, 2.357], [0.934, 5.011, 9.139], [9.129, 7.922, 1.177], [0.468, 8.329, 4.154], [2.24, 3.039, 10.002], [6.898, 7.415, 2.966], [0.486, 9.814, 7.021], [0.63, 7.791, 9.459], [6.097, 7.905, 8.562], [6.689, 4.809, 8.097], [4.218, 0.36, 8.312], [9.107, 6.181, 3.724], [10.56, 0.071, 1.199], [10.621, 0.607, 4.699], [8.751, 7.627, 8.489], [0.795, 6.645, 6.787], [4.303, 7.38, 3.784], [4.327, 5.69, 6.748], [9.335, 10.387, 9.493], [3.399, 8.771, 6.013], [5.833, 3.036, 4.343], [7.75, 0.442, 1.775], [2.774, 3.651, 1.783], [3.274, 8.777, 8.984]], "Sn": [[4.909, 9.122, 4.698], [10.33, 6.353, 8.527], [4.363, 3.306, 2.945], [1.219, 3.97, 3.187]]}}, "run_times": ["melt and quench on the learned potential PET-MAD-S 1.6 (with VASP's single points, to correct its pressure), 6 runs (98 to 103 atoms): 2,595 to 11,255 s each on 16 vCPUs (AMD EPYC, Intel Xeon).", "r²SCAN+rVV10 relaxation in VASP, 6 runs (98 to 103 atoms): 611 to 6,305 s each on 16 vCPUs (AMD EPYC, Intel Xeon).", "r²SCAN response to a field in VASP, 4 runs (98 to 103 atoms): 1,454 to 2,231 s each on 16 vCPUs (AMD EPYC).", "r²SCAN+rVV10 force constants in VASP, 4 runs (98 to 103 atoms): 737 to 1,253 s each on 16 vCPUs (AMD EPYC).", "r²SCAN+rVV10 elastic constants in VASP, 6 runs (98 to 103 atoms): 1,120 to 1,884 s each on 16 vCPUs (AMD EPYC, Intel Xeon).", "HSE06 levels in VASP, 4 runs (98 to 103 atoms): 311 to 402 s each on 16 vCPUs (AMD EPYC).", "r²SCAN optical spectrum in VASP, 4 runs (98 to 103 atoms): 1,322 to 2,873 s each on 16 vCPUs (AMD EPYC, Intel Xeon)."]}